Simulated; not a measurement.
{"formula": "Fe2CoRhP2", "space_group": "Pmc2_1", "property": "Bader charges", "method": {"name": "r²SCAN, with Bader's analysis of the density", "program": "our DFT code", "known_error": "In our tests on over 100 crystals, our DFT code's and VASP's mean charges of an element differed by 0.01 e in the median, and by about 0.3 e at most, in perchlorates, where our DFT code's match a calculation with all the electrons."}, "notes": ["Sites are numbered by element in the order of the structure's list, and are given only where an element's atoms differ by 0.05 e or more.", "A Bader charge is not an oxidation state: in a salt it's usually smaller, and in an alloy it also counts how the atoms share the space.", "Our own script averages the atoms' charges, and gives any maximum of the density on a bond between two like atoms of a non-metal or metalloid to those atoms.", "Electrons between the atoms, as in an electride, count as an atom's unless the density has a maximum there.", "The remaining notes are on the crystal's structure and ground state.", "r²SCAN puts the magnetic metals Cr, Fe and Co too low in energy beside many of their compounds, so one that has been made can seem unstable, most of all where that element is among its competing phases.", "r²SCAN can give a metal moments that are too large, or that the real one lacks, and can choose the wrong order."], "values": {"mean_charges_e": {"Fe": 0.47, "Co": 0.14, "Rh": -0.07, "P": -0.51}, "charges_of_unlike_sites_e": {"Fe1": 0.69, "Fe2": 0.26, "P1": -0.44, "P2": -0.58}, "mean_basin_volumes_Å3": {"Fe": 9.7, "Co": 9.6, "Rh": 14.0, "P": 12.6}}, "structure": {"cell": {"a": 3.558, "b": 6.527, "c": 5.878}, "sites": [["Fe", "2a", 0, 0.0787, 0], ["Fe", "2b", 0.5, 0.1791, 0.3302], ["Co", "2a", 0, 0.3189, 0.6103], ["Rh", "2b", 0.5, 0.4066, 0.9421], ["P", "2a", 0, 0.3655, 0.236], ["P", "2b", 0.5, 0.1279, 0.6982]], "relaxed_in": "r²SCAN", "starting_structure": "a calculated one from the Open Quantum Materials Database"}, "ground_state": {"method": "r²SCAN", "program": "our DFT code", "energy_above_hull_meV_per_atom": 44, "magnetic_order": "ferromagnetic"}, "run_times": {"this_property": ["Our DFT code, r²SCAN single point with Bader charges (12 atoms, 660 k-points, spin-polarised): 67 s on 16 vCPUs (AMD EPYC)."]}}